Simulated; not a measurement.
{"formula": "InP", "space_group": "P6_3mc", "property": "point defect", "of": {"defect": "In vacancy"}, "method": {"name": "r²SCAN+rVV10 supercell at one k-point, searched from several starting structures in PBEsol, corrected for its size, and set against HSE06's band edges", "program": "VASP 6.6.1, with our DFT code for the band edges and the permittivity, and pydefect 0.10.1 for the correction", "known_error": "This sort of defect wasn't checked systematically, but donors' levels deeper than 0.1 eV were 0.4 eV from measured ones on average, and anion vacancies' 0.6 eV; formation energies were 0.5 eV off for Schottky and Frenkel pairs, nearly all in halides, and a like calculation of neutral oxygen vacancies was 0.8 eV off."}, "notes": ["Charges from +1 to −3 were calculated, in a supercell of 48 atoms whose images lie 10.8 Å apart. There, at one mean-value k-point, away from Γ, VASP relaxed 30 defect structures with PBEsol, and then, with r²SCAN+rVV10, the best at each charge that the defect held. A relaxation stops, often at its first step in the second functional, once it is predicted to gain under 4 meV more in the first or 8 meV in the second, and that gain is counted. One that runs out of steps may have up to 50 meV left. The size correction (after Kumagai and Oba) uses a static permittivity of 11.8 to 12.5 by axis.", "At a charge of −1 or above, the vacancy's holes can bond the anions around it in many ways. So further starting structures brought those anions together, or moved one towards the empty site. The most promising new structures, if any, were also relaxed in r²SCAN+rVV10, and count where it finds them clearly lower. A still lower one isn't ruled out.", "The remaining notes are on the crystal's structure and ground state.", "The gap in r²SCAN+rVV10 is typically 20 to 30% too narrow, by our tests."], "caution": "Some of these results are doubtful; see the notes after them.", "values": {"host_band_gap_eV": 1.48, "stable_charges": null, "transition_levels": [{"charges": "+1/0", "above_valence_band_eV": 0.92, "below_conduction_band_eV": 0.56}, {"charges": "0/-1", "above_valence_band_eV": null, "below_conduction_band_eV": null}, {"charges": "-1/-3", "above_valence_band_eV": null, "below_conduction_band_eV": null}], "formation_energy_with_fermi_level_at_valence_band_top_eV": {"+1": 2.17, "0": 3.09, "-1": null, "-2": 5.26, "-3": 6.04}, "formation_energy_with_fermi_level_in_mid_gap_eV": null, "growth_for_these_energies": {"favours_the_defect": "most", "chemical_potentials_from_elements_at_0_K_eV": {"In": -0.7}, "in_equilibrium_with": ["elemental P"]}, "opposite_growth": {"chemical_potentials_from_elements_at_0_K_eV": {"In": 0.0}, "in_equilibrium_with": ["elemental In"], "adds_to_formation_energy_eV": 0.7}, "unpaired_electrons": {"+1": 0, "0": 1, "-1": 0, "-3": 0}, "capture_of_a_carrier": {"charge_before": -3, "captures": "hole", "zero_phonon_line_eV": 0.78, "relaxation_energy_eV": null, "mean_phonon_energy_meV": null, "huang_rhys_factor": null, "classical_barrier_to_nonradiative_capture_eV": null, "emission_peak_if_radiative_eV": null, "emission_width_at_300_K_eV": null}}, "structure": {"cell": {"a": 4.155, "c": 6.82}, "sites": [["In", "2b", "1/3", "2/3", 0], ["P", "2b", "1/3", "2/3", 0.3745]], "relaxed_in": "r²SCAN+rVV10", "starting_structure": "a calculated one from the Open Quantum Materials Database"}, "ground_state": {"method": "r²SCAN+rVV10", "program": "our DFT code", "energy_above_hull_meV_per_atom": 0, "magnetic_order": "none"}, "notes_on_the_results": {"notes": ["Aligned by the mean electrostatic potential, HSE06's valence-band top lies 0.22 eV below r²SCAN+rVV10's, and its conduction-band bottom 0.12 eV above r²SCAN+rVV10's, whose gap is 1.13 eV with the supercell's settings. Unless it is said below, a deep level stays put while those edges move, so its depth changes by that edge's shift.", "At a charge of −3, its 4 nearest P (at first 2.55 Å away) move about 0.3 Å inwards. At a charge of 0, with one unpaired electron and 45% of the atoms' spin on two In, one P atom nearby moves 2.7 Å, into the empty site, and then has 3 P at 2.23 to 2.28 Å. At a charge of +1, one P atom nearby moves 2.6 Å, into the empty site, and then has 3 P at 2.26 to 2.28 Å.", "At a charge of −3 the defect can capture a hole from the valence-band top, which frees 0.78 eV. The energy that the atoms then give to phonons is uncertain, since before they move the captured carrier may lie partly in a band, so it isn't given, and nor is what follows from it. Any error in HSE06's gap passes into these energies. This capture is at the level (−2/−3), 0.78 eV above the valence-band top and 0.70 eV below the conduction-band bottom. That isn't among the levels above, since the state at a charge of −2 misses being stable by 0.20 eV where it comes nearest. In that state, with one unpaired electron and 47% of the atoms' spin on one P, its 4 nearest P (at first 2.55 Å away) move by 0.1 to 0.3 Å inwards.", "The closed shell at a charge of −1 came out unstable beside a stable open one, from whose structure it wasn't started. So a lower form or spin of it may have been missed, and its energy and levels aren't settled. That charge may be the lowest in mid-gap, so the energy there isn't settled.", "These numbers aren't settled, and are only for information. The charges that came out stable are +1, 0 and −3. With the Fermi level at the valence-band top, the formation energy came out at 4.22 eV at a charge of −1. Counted from the valence-band top, the runs put the level (0/−3) at 0.98 eV. In mid-gap the formation energy came out at 2.91 eV.", "The size correction reaches 2.0 eV, so the energy at a charge of −3 is less sure. Its structure at a charge of −1 isn't described here, and may differ by bonds that are broken or made. No charge more positive than +1 was calculated, though one was stable low in the gap for most such vacancies that we took further, so a level may be missing. At a charge of 0 and +1 it has in effect become P on In's site beside a vacancy of P. No barrier to that change was calculated, so a plain vacancy may persist, with other levels. Only the nearest neighbours are listed, so longer bonds may be left out.", "Another form of this crystal is 5 meV per atom lower, so this one may be unstable to a distortion that this supercell can't hold."]}, "run_times": {"this_property": ["Our DFT code, r²SCAN single point, 2 runs (4 atoms): 5 s (144 k-points) and 6 s (486 k-points) on 4 vCPUs (AMD EPYC).", "Our DFT code, r²SCAN single point with band energies, 3 runs (4 atoms): from 6 s (245 k-points, bands at 4 k-points) to 9 s (144 k-points, bands at 3 k-points) on 4 vCPUs, summing to 23 s.", "Our DFT code, HSE06 single point (4 atoms, 196 k-points): 13 s on 16 vCPUs (AMD EPYC).", "Our DFT code, r²SCAN DFPT Γ-point phonons, permittivity and Born charges with their ground state (4 atoms, 320 k-points, 847-point k-mesh for the density and further k-points of its own for the field's response): 73 s on 4 vCPUs (AMD EPYC).", "pydefect, finite-size charge corrections, 34 runs: 2 to 3 s each on 4 vCPUs, summing to 90 s.", "Its runs, timed or not, include those on the perfect crystal, and any on an element, but not those behind its hull of competing phases."]}}